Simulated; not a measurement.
{"material": "Cmcm ZrGe₂(010) on P6₃/mcm Hf₅Si₃(10-10)", "family": "joints between two conductors", "design": {"substrate": "Hf5Si3", "film": "ZrGe2", "fit": 1}, "method": "One abrupt interface between two stoichiometric slabs in vacuum, at 0 K, with the film strained to the substrate. Indices are on the axes of each space group's standard setting. Each crystal was relaxed beforehand in r²SCAN+rVV10 in VASP. The learned potential PET-MAD ranked its faces and endings, and with D3 chose the arrangement, and but for magnetic metals and some other magnets set the film's thinning and inner displacements and each slab's far face, which DFT holds as they are. r²SCAN+rVV10 in our DFT code (PAW, 480 eV, dipole correction) relaxed up to 6 Å on each side of the interface, and the same atoms of each slab alone, for up to three pairs of endings. The values are those of the pair with the highest work of separation less the cost of its two cuts, which is the potential's less what the bare slabs gain in DFT.", "check_against_measurements": {"summary": "The works were compared with published values for 30 pairs. The 6 pairs of solid elements, whose values rest on estimated surface energies, were 0.27 J/m² off (root mean square), but the 24 of a metal on a carbide, nitride or boride, mostly measured as liquid drops and then raised by 28% (the median by which the solid metals' calculated surface energies exceed their liquids' measured surface tensions), were 1.3 J/m² too high on average, and their differences hardly beat predicting none (1.15 against 1.26 J/m²). The work functions of 41 faces, nearly all of elements, were 0.31 eV off, and 0.11 eV too low on average. Works between other compounds, and the distance, are unchecked. About a fifth of the library was added after this comparison: most of its magnets, ordered alloys and semimetals, every crystal of over 24 atoms, and those with Pr, Nd or a noble gas.", "properties": {"work of separation": {"bar": "missed, with an error in a change of 1.18 J/m², against a bar of 0.45 and 1.44 for predicting no change", "least_change_taken_as_resolved": "1.45 J/m²"}, "contact potential": {"bar": "missed, with an error in a change of 0.41 eV, against a bar of 0.30 and 0.82 for predicting no change", "least_change_taken_as_resolved": "0.45 eV"}}}, "warnings": ["Nothing tests how far the two crystals would react in time, or whether this interface could be grown. Other faces, endings or oxygen contents can give very different values."], "substrate": {"formula": "Hf5Si3", "space_group": "P6_3/mcm", "lattice_lengths_A": [7.846, 7.846, 5.456], "face": "(10-10)", "cells_in_the_ending": 1, "outer_planes_before_relaxing": "Hf₂, Hf₂ at 0.5 Å, Si₂ at 0.9 Å, Si₂ at 2.4 Å", "on_the_relaxed_bare_face": "each element's outermost atom lies at a depth of 0.0 Å for Hf and 0.6 Å for Si", "bare_work_function_eV": 3.77}, "film": {"formula": "ZrGe2", "space_group": "Cmcm", "lattice_lengths_A": [3.81, 15.131, 3.762], "face": "(010)", "cells_in_the_ending": 1, "outer_planes_before_relaxing": "Ge₂, Zr at 2.2 Å, Ge at 2.9 Å", "on_the_relaxed_bare_face": "each element's outermost atom lies at a depth of 0.0 Å for Ge and 2.4 Å for Zr", "note": "The lattice lengths are the unstrained crystal's, and the bare levels the strained film's.", "bare_work_function_eV": 5.26}, "fit": "6 cells of ZrGe₂(010) on 2 of Hf₅Si₃(10-10), with [101] along [0001], in 85.6 Å² and 136 atoms; the film is strained by +2.0% and −2.4% in the plane and +0.4% along its normal", "values": {"work_of_separation_J_per_m2": 4.11, "shortest_distance_across_A": 2.77, "contact_potential_eV": 1.49}, "standard_errors": {}, "definitions": {"work_of_separation_J_per_m2": "The energy to part the interface into two relaxed slabs, with the film still strained.", "shortest_distance_across_A": "The shortest distance between an atom of the substrate and one of the film.", "contact_potential_eV": "The film's work function less the substrate's, on the bare faces that join."}, "search": ["the learned potential PET-MAD, with D3's dispersion, relaxed 72 placings of 9 pairs of endings, and has a work of separation of 4.11 J/m² for this one", "Hf₅Si₃ ends, before relaxing and in one cell of its face, in Hf₂, Hf₂ at 0.5 Å, Si₂ at 0.9 Å, Si₂ at 2.4 Å", "ZrGe₂ ends, before relaxing and in one cell of its face, in Ge₂, Zr at 2.2 Å, Ge at 2.9 Å"], "other_endings": ["in the same DFT with ZrGe₂ ending in Ge, Zr at 0.7 Å, Ge₂ at 2.9 Å, which ranks 0.58 J/m² behind: contact potential +0.52 eV and work of separation 3.45 J/m², with a bare work function of 4.29 eV for ZrGe₂ and Ge–Hf nearest across (its joined cell's furthest atom, of Ge, moved 0.57 Å)", "in the same DFT with Hf₅Si₃ ending in Si₂, Hf₂ at 0.4 Å, Hf₂ at 0.9 Å, Hf₂Si₂ at 2.7 Å and ZrGe₂ ending in Ge, Zr at 0.7 Å, Ge₂ at 2.9 Å, which ranks 0.66 J/m² behind: contact potential −0.24 eV and work of separation 3.30 J/m², with a bare work function of 4.52 eV for Hf₅Si₃, a bare work function of 4.29 eV for ZrGe₂ and Ge–Si nearest across (its joined cell's furthest atom, of Ge, moved 0.37 Å)"], "bonding": "shortest distance across 2.77 Å (Ge–Hf, the film's atom first); contacts within 1.17 times their covalent radii and 0.7 Å of both atoms' shortest: Ge–Hf 28.0 per nm² at 2.77–2.97 Å", "structure": {"cell_A": [[5.456, 0.0, 0.0], [0.0, 15.692, 0.0], [0.0, 0.0, 40.32]], "symbols": "Hf Hf Si Si Hf Hf Hf Hf Si Si Si Si Hf Hf Hf Hf Hf Hf Si Si Hf Hf Hf Hf Si Si Si Si Hf Hf Hf Hf Hf Hf Si Si Hf Hf Hf Hf Si Si Si Si Hf Hf Hf Hf Hf Hf Si Si Hf Hf Hf Hf Si Si Si Si Hf Hf Hf Hf Zr Ge Ge Zr Ge Ge Zr Ge Ge Zr Ge Ge Zr Ge Ge Zr Ge Ge Zr Ge Ge Zr Ge Ge Zr Ge Ge Zr Ge Ge Zr Ge Ge Zr Ge Ge Zr Ge Ge Zr Ge Ge Zr Ge Ge Zr Ge Ge Zr Ge Ge Zr Ge Ge Zr Ge Ge Zr Ge Ge Zr Ge Ge Zr Ge Ge Zr Ge Ge Zr Ge Ge", "substrate_atoms": 64, "positions_from_the_learned_potential_A": [[4.09, 5.98, 6.96], [1.37, 1.87, 6.96], [4.1, 0.87, 6.88], [1.36, 6.98, 6.88], [4.09, 2.94, 8.53], [1.36, 4.9, 8.53], [5.46, 0.0, 9.14], [2.73, 0.0, 9.14], [1.37, 2.39, 9.53], [4.09, 5.46, 9.53], [4.09, 1.54, 11.0], [1.37, 6.3, 11.0], [5.46, 3.92, 11.4], [2.73, 3.92, 11.4], [1.36, 0.99, 11.94], [4.09, 6.86, 11.94], [4.09, 1.98, 13.66], [1.36, 5.86, 13.66], [4.09, 4.78, 13.66], [1.36, 3.06, 13.66], [4.09, 6.87, 15.34], [1.37, 0.98, 15.34], [0.0, 3.92, 15.92], [2.73, 3.92, 15.92], [1.37, 6.32, 16.31], [4.1, 1.52, 16.31], [4.09, 5.46, 17.73], [1.37, 2.38, 17.72], [0.01, 7.85, 18.2], [2.73, 7.85, 18.2], [1.37, 4.99, 18.74], [4.09, 2.85, 18.74], [4.09, 13.83, 6.96], [1.37, 9.71, 6.96], [4.1, 8.72, 6.88], [1.36, 14.82, 6.88], [4.09, 10.79, 8.53], [1.36, 12.75, 8.53], [5.46, 7.85, 9.14], [2.73, 7.85, 9.14], [1.37, 10.24, 9.53], [4.09, 13.3, 9.53], [4.09, 9.39, 11.0], [1.37, 14.15, 11.0], [5.46, 11.77, 11.4], [2.73, 11.77, 11.4], [1.36, 8.84, 11.94], [4.09, 14.7, 11.94], [4.09, 9.83, 13.66], [1.36, 13.71, 13.66], [4.09, 12.63, 13.66], [1.36, 10.91, 13.66], [4.09, 14.72, 15.34], [1.37, 8.82, 15.34], [0.0, 11.77, 15.9], [2.73, 11.77, 15.9], [1.37, 14.17, 16.3], [4.1, 9.36, 16.3], [4.09, 13.3, 17.74], [1.37, 10.24, 17.73], [5.46, 15.68, 18.2], [2.74, 15.68, 18.2], [1.37, 12.83, 18.69], [4.09, 10.7, 18.69], [1.36, 7.85, 33.36], [1.36, 5.23, 33.44], [2.72, 6.54, 31.33], [2.72, 3.92, 30.52], [1.36, 5.23, 28.36], [1.36, 7.84, 28.36], [2.73, 6.54, 26.17], [5.45, 6.54, 25.43], [1.37, 7.83, 23.69], [1.37, 5.24, 22.9], [2.73, 3.92, 20.85], [2.8, 6.56, 20.69], [1.36, 13.08, 33.36], [1.36, 10.46, 33.44], [2.72, 11.77, 31.33], [2.72, 9.15, 30.52], [1.36, 10.46, 28.36], [1.36, 13.07, 28.36], [2.73, 11.77, 26.17], [5.45, 11.77, 25.43], [1.36, 13.08, 23.69], [1.37, 10.44, 22.95], [2.72, 9.16, 20.71], [2.73, 11.77, 20.84], [4.09, 10.46, 33.36], [4.09, 7.84, 33.44], [5.45, 9.15, 31.33], [5.45, 6.54, 30.52], [4.09, 7.85, 28.36], [4.09, 10.46, 28.36], [5.46, 9.15, 26.17], [2.73, 9.15, 25.43], [4.1, 10.45, 23.69], [4.09, 7.83, 22.93], [5.39, 6.56, 20.69], [0.01, 9.16, 20.71], [1.36, 2.61, 33.36], [1.36, 15.69, 33.44], [2.72, 1.31, 31.33], [2.72, 14.38, 30.52], [1.36, 0.0, 28.36], [1.36, 2.61, 28.36], [2.73, 1.31, 26.17], [5.45, 1.31, 25.43], [1.37, 2.62, 23.71], [1.37, 0.01, 22.93], [2.74, 14.37, 20.71], [2.65, 1.28, 20.69], [4.09, 15.69, 33.36], [4.09, 13.08, 33.44], [5.45, 14.38, 31.33], [5.45, 11.77, 30.52], [4.09, 13.08, 28.36], [4.09, 15.69, 28.36], [5.46, 14.38, 26.17], [2.73, 14.38, 25.43], [4.09, 0.0, 23.69], [4.09, 13.09, 22.95], [0.01, 11.76, 20.84], [5.45, 14.37, 20.71], [4.09, 5.23, 33.36], [4.09, 2.61, 33.44], [5.45, 3.92, 31.33], [5.45, 1.31, 30.52], [4.09, 2.62, 28.36], [4.09, 5.23, 28.36], [5.46, 3.92, 26.17], [2.73, 3.92, 25.43], [4.1, 5.22, 23.71], [4.1, 2.6, 22.9], [0.07, 1.28, 20.7], [0.0, 3.92, 20.85]], "relaxed_positions_A": [[4.09, 5.98, 6.96], [1.37, 1.87, 6.96], [4.1, 0.87, 6.88], [1.36, 6.98, 6.88], [4.09, 2.94, 8.53], [1.36, 4.9, 8.53], [5.46, 0.0, 9.14], [2.73, 0.0, 9.14], [1.37, 2.39, 9.53], [4.09, 5.46, 9.53], [4.09, 1.54, 11.0], [1.37, 6.3, 11.0], [5.46, 3.92, 11.4], [2.73, 3.92, 11.4], [1.36, 0.99, 11.94], [4.09, 6.86, 11.94], [4.09, 1.98, 13.66], [1.36, 5.86, 13.66], [4.09, 4.78, 13.66], [1.36, 3.06, 13.66], [4.09, 6.88, 15.32], [1.36, 0.97, 15.32], [0.0, 3.92, 15.92], [2.73, 3.92, 15.92], [1.36, 6.33, 16.32], [4.09, 1.52, 16.32], [4.09, 5.47, 17.73], [1.36, 2.37, 17.73], [0.0, 7.85, 18.26], [2.73, 7.84, 18.27], [1.37, 4.96, 18.71], [4.09, 2.88, 18.71], [4.09, 13.83, 6.96], [1.37, 9.71, 6.96], [4.1, 8.72, 6.88], [1.36, 14.82, 6.88], [4.09, 10.79, 8.53], [1.36, 12.75, 8.53], [5.46, 7.85, 9.14], [2.73, 7.85, 9.14], [1.37, 10.24, 9.53], [4.09, 13.3, 9.53], [4.09, 9.39, 11.0], [1.37, 14.15, 11.0], [5.46, 11.77, 11.4], [2.73, 11.77, 11.4], [1.36, 8.84, 11.94], [4.09, 14.7, 11.94], [4.09, 9.83, 13.66], [1.36, 13.71, 13.66], [4.09, 12.63, 13.66], [1.36, 10.91, 13.66], [4.09, 14.72, 15.34], [1.36, 8.82, 15.34], [0.0, 11.77, 15.93], [2.73, 11.77, 15.93], [1.37, 14.18, 16.32], [4.09, 9.36, 16.32], [4.09, 13.31, 17.76], [1.37, 10.23, 17.76], [5.45, 15.69, 18.26], [2.73, 15.69, 18.27], [1.37, 12.84, 18.72], [4.09, 10.69, 18.72], [1.36, 7.85, 33.45], [1.36, 5.23, 33.53], [2.72, 6.54, 31.42], [2.72, 3.92, 30.61], [1.36, 5.23, 28.45], [1.36, 7.84, 28.45], [2.73, 6.54, 26.27], [5.46, 6.54, 25.52], [1.36, 7.84, 23.76], [1.36, 5.24, 22.99], [2.73, 3.92, 20.89], [2.75, 6.57, 20.78], [1.36, 13.08, 33.45], [1.36, 10.46, 33.53], [2.72, 11.77, 31.42], [2.72, 9.15, 30.61], [1.36, 10.46, 28.45], [1.36, 13.07, 28.45], [2.73, 11.77, 26.27], [5.46, 11.77, 25.52], [1.36, 13.08, 23.77], [1.36, 10.45, 23.04], [2.75, 9.15, 20.81], [2.73, 11.77, 20.89], [4.09, 10.46, 33.45], [4.09, 7.85, 33.53], [5.45, 9.15, 31.42], [5.45, 6.54, 30.61], [4.09, 7.85, 28.45], [4.09, 10.46, 28.45], [5.46, 9.15, 26.27], [2.73, 9.15, 25.52], [4.09, 10.46, 23.77], [4.09, 7.84, 23.05], [5.42, 6.57, 20.78], [-0.02, 9.15, 20.81], [1.36, 2.62, 33.45], [1.36, 15.69, 33.53], [2.72, 1.31, 31.42], [2.72, 14.38, 30.61], [1.36, 0.0, 28.45], [1.36, 2.61, 28.45], [2.73, 1.31, 26.27], [5.46, 1.31, 25.52], [1.37, 2.62, 23.78], [1.37, -0.0, 23.05], [2.71, 14.39, 20.81], [2.7, 1.28, 20.78], [4.09, 15.69, 33.45], [4.09, 13.08, 33.53], [5.45, 14.38, 31.42], [5.45, 11.77, 30.61], [4.09, 13.08, 28.45], [4.09, 15.69, 28.45], [5.46, 14.38, 26.27], [2.73, 14.38, 25.52], [4.09, 0.0, 23.76], [4.1, 13.09, 23.04], [0.0, 11.77, 20.89], [5.48, 14.39, 20.81], [4.09, 5.23, 33.45], [4.09, 2.61, 33.53], [5.45, 3.92, 31.42], [5.45, 1.31, 30.61], [4.09, 2.62, 28.45], [4.09, 5.23, 28.45], [5.46, 3.92, 26.27], [2.73, 3.92, 25.52], [4.09, 5.23, 23.78], [4.09, 2.61, 22.99], [0.03, 1.27, 20.78], [0.0, 3.92, 20.89]], "largest_force_eV_per_A": 0.017}, "run_times": ["structure search with the learned potential PET-MAD and D3 (136 atoms): 367 s on 16 vCPUs (AMD EPYC).", "r²SCAN+rVV10 relaxation of a slab in our DFT code, 7 runs (64 to 136 atoms): 132 to 740 s each on 16 vCPUs (AMD EPYC, Intel Xeon).", "r²SCAN+rVV10 single point of a slab in our DFT code, 7 runs (64 to 136 atoms): 62 to 447 s each on 16 vCPUs (AMD EPYC)."]}